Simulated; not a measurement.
{"material": "IrTe₂ on Ga₂AsSb(110)", "family": "metallic compounds on III–V and II–VI semiconductors", "design": {"semiconductor": "Ga2AsSb", "face": "(110)", "contact": "IrTe2"}, "name": "IrTe₂ on Ga₂AsSb(110)", "semiconductor": "Ga2AsSb", "semiconductor_face": "(110)", "contact": "IrTe2", "contact_structure": "relaxed from COD 9009106", "contact_space_group": "P-3m1", "spin": "none, so any magnetic order is left out", "terminating_element": null, "segregated_element": null, "method": "Periodic cells of alternating semiconductor and contact, each with two interfaces and its own orientation of the contact, which takes the strain. The learned potential PET-MAD chose each cell's endings and arrangement. Our DFT code then relaxed all but the semiconductor's middle in r²SCAN (PAW, 480 eV). A barrier joins r²SCAN's Fermi level to the bulk's HSE06 band edges through the electrostatic potential in that middle, with spin–orbit coupling in the valence edge. It and the interface energy are means of the cell's two interfaces. The interface energy is against the bulk semiconductor and the strained contact, whose strain energy is the learned potential's, at the chemical potentials given, which are in the middle of any range that is left free, and against the pure element for any added atoms. That with no reservoir has each cell at the potentials that favour it least, of those that the two crystals allow with the difference between the two mixed elements held as given. A relaxation has settled once its forces are under 0.12 eV/Å and the next step promises under 0.03 eV, or once they are under 0.35 eV/Å and two steps have gained under 0.03 eV.", "check_against_measurements": {"summary": "This method failed its comparison with measurements on such contacts. Against 47 published barriers of cleanly laid contacts on III–V crystals, nearly all pure metals and two on an antimony-covered face, it was 0.30 eV off (root mean square), and 0.19 eV too low on average. The difference between two contacts on one crystal was 0.22 eV off, which is worse than the 0.17 eV of predicting none, though the difference between two semiconductors under one metal did beat that. These compounds, the ordered alloys and interface energies are unchecked. So these values are this method's, and aren't known to be a real contact's.", "properties": {}}, "notes": ["arsenic's chemical potential is against its layers as r²SCAN relaxed them, which lie much further apart than in grey arsenic", "every interface is clean and at 0 K; the search lets the outer 3 to 4 Å of each crystal mix, which for a reactive metal can take up most or all of the contact, as that may be only 11 Å thick", "the search is short and can miss the lowest arrangement, and the barriers have no image lowering or band bending", "the k-mesh is shifted to leave out the zone's centre, so states at a band's very edge aren't sampled; a negative barrier means that the Fermi level lies in the band, and its size is rough", "VASP supplied the band edges' small steps from the k-mesh to the true extrema, and the spin–orbit shift", "the two mixed elements' chemical potentials differ as the energies of formation of GaAs and GaSb do, or as nearly as the contact allows", "Ga₂AsSb is an ordered crystal, which stands for the alloy with equal parts", "a parent compound's calculated gap is 0.2 to 0.4 eV too narrow, so this crystal's is probably narrower than the real alloy's"], "caution": "Some of these results are doubtful; see the notes after them.", "electron_barrier_eV": 0.25, "hole_barrier_eV": 0.16, "hse06_band_gap_eV": 0.41, "interface_energy_J_per_m2": 0.17, "interface_energy_with_no_reservoir_J_per_m2": 0.34, "values_are": "means over the cells", "cells_without_a_result": 0, "barrier_standard_error_eV": 0.14, "barrier_standard_error_is": "from the difference between a cell's two interfaces", "chemical_potentials_against_the_elements_eV": {"Ga": -0.2, "As": -0.63, "Sb": -0.2, "Ir": -0.46, "Te": -0.23}, "cells": [{"contact_face": "(10-10)", "contact_strains_percent": [6.5, 5.5], "area_angstrom2": 49.3, "formula": "As10Ga24Ir8Sb12Te18", "electron_barrier_eV": 0.16, "hole_barrier_eV": 0.25, "interface_energy_J_per_m2": -0.04, "rough_electron_barriers_at_the_semiconductors_upper_and_lower_faces_from_the_field_in_its_middle_eV": [-0.1, 0.43], "k_mesh": [4, 4, 1], "largest_force_eV_per_angstrom": 0.042, "relaxation_settled": true, "thickest_mixed_layer_angstrom": 0.0, "contact_atoms": 26, "contact_atoms_over_3.6_angstrom_from_the_semiconductors": 18, "structure_from_the_learned_potential": {"lattice_angstrom": [[4.176, 5.905, 0.0], [-4.176, 5.905, 0.0], [-0.083, -5.063, 39.014]], "species": ["Te", "Te", "Ir", "Ir", "Te", "Te", "Sb", "Sb", "Ga", "Ga", "Ga", "Ga", "As", "As", "Ga", "Ga", "Sb", "Sb", "As", "Ga", "As", "Ga", "Ga", "Sb", "Ga", "Sb", "As", "Ga", "As", "Ga", "Ga", "Sb", "Ga", "Sb", "As", "Ga", "As", "Ga", "Ga", "Sb", "Ga", "Sb", "As", "As", "Ga", "Ga", "Ga", "Ga", "Sb", "Sb", "Ga", "Ga", "Te", "Te", "Te", "Te", "Ir", "Ir", "Te", "Te", "Te", "Te", "Ir", "Ir", "Te", "Te", "Te", "Te", "Ir", "Ir", "Te", "Te"], "cartesian_positions_angstrom": [[0.006, 1.369, -15.052], [0.006, 7.275, -15.052], [-2.085, 8.639, -14.044], [2.091, 8.639, -14.044], [0.003, 10.227, -13.473], [0.003, 4.322, -13.473], [-2.081, 7.456, -11.67], [2.095, 7.455, -11.67], [0.007, 5.87, -11.295], [0.007, 11.775, -11.295], [-2.083, 8.972, -9.484], [2.093, 8.972, -9.484], [0.006, 4.44, -9.312], [0.005, 10.345, -9.312], [0.001, 5.826, -7.268], [0.001, 11.731, -7.268], [2.089, 7.407, -7.345], [-2.086, 7.407, -7.344], [0.0, 10.334, -5.22], [2.088, 3.055, -5.22], [0.0, 4.429, -5.22], [-2.088, 3.055, -5.22], [0.0, 11.708, -3.132], [-2.088, 7.381, -3.132], [0.0, 5.803, -3.132], [2.088, 7.381, -3.132], [0.0, 10.334, -1.044], [2.088, 3.055, -1.044], [0.0, 4.429, -1.044], [-2.088, 3.055, -1.044], [0.0, 11.708, 1.044], [-2.088, 7.381, 1.044], [0.0, 5.803, 1.044], [2.088, 7.381, 1.044], [0.0, 10.334, 3.132], [2.088, 3.055, 3.132], [0.0, 4.429, 3.132], [-2.088, 3.055, 3.132], [0.0, 11.708, 5.22], [-2.088, 7.381, 5.22], [0.0, 5.803, 5.22], [2.088, 7.381, 5.22], [-0.001, 10.32, 7.295], [-0.001, 4.415, 7.296], [-2.089, 8.953, 7.314], [2.087, 8.953, 7.314], [-0.001, 11.722, 9.328], [-0.001, 5.817, 9.328], [2.087, 7.388, 9.42], [-2.089, 7.388, 9.42], [2.089, 8.806, 11.632], [-2.087, 8.806, 11.632], [-0.0, 4.569, 11.725], [-0.0, 10.475, 11.725], [2.093, 7.472, 13.864], [-2.083, 7.472, 13.864], [0.005, 2.931, 14.905], [0.005, 8.836, 14.905], [2.09, 4.333, 15.824], [-2.085, 4.333, 15.824], [0.002, 7.608, 17.156], [0.002, 1.703, 17.156], [2.091, 8.933, 18.182], [-2.084, 8.933, 18.182], [-0.002, 4.441, 19.173], [-0.002, 10.346, 19.173], [-2.16, 7.583, 20.501], [2.015, 7.583, 20.501], [-0.076, 8.998, 21.469], [-0.076, 3.093, 21.469], [-2.163, 4.521, 22.417], [2.013, 4.521, 22.417]]}, "structure_relaxed_in_r2scan": {"lattice_angstrom": [[4.176, 5.905, 0.0], [-4.176, 5.905, 0.0], [-0.038, -4.948, 38.969]], "species": ["Te", "Te", "Ir", "Ir", "Te", "Te", "Sb", "Sb", "Ga", "Ga", "Ga", "Ga", "As", "As", "Ga", "Ga", "Sb", "Sb", "As", "Ga", "As", "Ga", "Ga", "Sb", "Ga", "Sb", "As", "Ga", "As", "Ga", "Ga", "Sb", "Ga", "Sb", "As", "Ga", "As", "Ga", "Ga", "Sb", "Ga", "Sb", "As", "As", "Ga", "Ga", "Ga", "Ga", "Sb", "Sb", "Ga", "Ga", "Te", "Te", "Te", "Te", "Ir", "Ir", "Te", "Te", "Te", "Te", "Ir", "Ir", "Te", "Te", "Te", "Te", "Ir", "Ir", "Te", "Te"], "cartesian_positions_angstrom": [[0.001, 1.309, -14.97], [0.001, 7.214, -14.97], [-2.087, 8.644, -14.011], [2.089, 8.644, -14.011], [0.002, 10.213, -13.416], [0.002, 4.307, -13.416], [-2.086, 7.453, -11.621], [2.089, 7.453, -11.621], [0.001, 5.907, -11.244], [0.002, 11.812, -11.244], [-2.087, 8.97, -9.471], [2.089, 8.97, -9.471], [0.001, 4.429, -9.287], [0.001, 10.335, -9.287], [0.001, 5.829, -7.261], [0.001, 11.734, -7.261], [2.089, 7.41, -7.343], [-2.087, 7.41, -7.342], [0.0, 10.334, -5.22], [2.088, 3.055, -5.22], [0.0, 4.429, -5.22], [-2.088, 3.055, -5.22], [0.0, 11.708, -3.132], [-2.088, 7.381, -3.132], [0.0, 5.803, -3.132], [2.088, 7.381, -3.132], [0.0, 10.334, -1.044], [2.088, 3.055, -1.044], [0.0, 4.429, -1.044], [-2.088, 3.055, -1.044], [0.0, 11.708, 1.044], [-2.088, 7.381, 1.044], [0.0, 5.803, 1.044], [2.088, 7.381, 1.044], [0.0, 10.334, 3.132], [2.088, 3.055, 3.132], [0.0, 4.429, 3.132], [-2.088, 3.055, 3.132], [0.0, 11.708, 5.22], [-2.088, 7.381, 5.22], [0.0, 5.803, 5.22], [2.088, 7.381, 5.22], [-0.001, 10.314, 7.276], [-0.001, 4.409, 7.276], [-2.089, 8.943, 7.317], [2.086, 8.943, 7.317], [-0.003, 11.713, 9.305], [-0.003, 5.808, 9.305], [2.085, 7.385, 9.424], [-2.091, 7.385, 9.424], [2.084, 8.813, 11.637], [-2.091, 8.813, 11.637], [-0.003, 4.583, 11.699], [-0.003, 10.488, 11.699], [2.082, 7.478, 13.87], [-2.094, 7.478, 13.87], [-0.006, 2.914, 14.944], [-0.006, 8.819, 14.944], [2.084, 4.329, 15.84], [-2.092, 4.328, 15.84], [-0.025, 7.589, 17.172], [-0.025, 1.684, 17.172], [2.064, 8.85, 18.171], [-2.111, 8.85, 18.171], [-0.02, 4.364, 19.144], [-0.02, 10.269, 19.144], [-2.124, 7.645, 20.541], [2.051, 7.645, 20.541], [-0.035, 9.046, 21.476], [-0.035, 3.14, 21.476], [-2.122, 4.591, 22.417], [2.054, 4.591, 22.417]]}}, {"contact_face": "(10-10)", "contact_strains_percent": [6.5, 5.5], "area_angstrom2": 74.0, "formula": "As16Ga36Ir9Sb17Te23", "electron_barrier_eV": 0.34, "hole_barrier_eV": 0.07, "interface_energy_J_per_m2": 0.39, "rough_electron_barriers_at_the_semiconductors_upper_and_lower_faces_from_the_field_in_its_middle_eV": [0.46, 0.23], "k_mesh": [4, 4, 1], "largest_force_eV_per_angstrom": 0.062, "relaxation_settled": true, "thickest_mixed_layer_angstrom": 2.1, "contact_atoms": 32, "contact_atoms_over_3.6_angstrom_from_the_semiconductors": 15, "structure_from_the_learned_potential": {"lattice_angstrom": [[4.176, 5.905, 0.0], [-8.351, 5.905, 0.0], [-0.102, -2.397, 36.423]], "species": ["Ir", "Ir", "Ir", "Te", "Te", "Te", "Te", "Ga", "Te", "Ga", "Ga", "Sb", "As", "Ga", "As", "Ga", "As", "Ga", "Ga", "Ga", "Ga", "Sb", "Sb", "Sb", "As", "Ga", "As", "Ga", "As", "Ga", "Ga", "Sb", "Ga", "Sb", "Ga", "Sb", "As", "Ga", "As", "Ga", "As", "Ga", "Ga", "Sb", "Ga", "Sb", "Ga", "Sb", "As", "Ga", "As", "Ga", "As", "Ga", "Ga", "Sb", "Ga", "Sb", "Ga", "Sb", "As", "As", "As", "Ga", "Ga", "Ga", "Ga", "Ga", "Sb", "Ga", "Sb", "Sb", "Te", "Te", "Ga", "As", "Ga", "Ga", "Sb", "Te", "Te", "Te", "Te", "Ir", "Ir", "Ir", "Te", "Te", "Te", "Te", "Te", "Te", "Ir", "Ir", "Ir", "Te", "Te", "Te", "Te", "Te", "Te"], "cartesian_positions_angstrom": [[-4.25, 9.557, -14.394], [-2.95, 5.619, -14.36], [-1.336, 1.762, -14.228], [-2.13, 8.121, -13.708], [-0.698, 4.385, -13.558], [-7.571, 6.069, -13.447], [-5.943, 8.974, -12.173], [-3.916, 5.348, -12.109], [1.821, 7.309, -11.696], [-4.756, 11.232, -11.383], [-0.346, 5.713, -11.275], [-2.421, 7.346, -11.076], [-4.167, 4.477, -9.567], [-2.144, 3.012, -9.471], [-0.004, 4.314, -9.311], [-6.14, 9.01, -9.475], [-4.14, 10.441, -9.162], [-2.054, 9.118, -9.242], [-4.159, 5.781, -7.363], [-0.024, 5.76, -7.288], [-4.177, 11.828, -7.18], [-6.223, 7.394, -7.382], [2.03, 7.383, -7.334], [-2.08, 7.371, -7.285], [-4.176, 4.429, -5.22], [-2.088, 8.96, -5.22], [-4.176, 10.334, -5.22], [2.088, 3.055, -5.22], [0.0, 4.429, -5.22], [-2.088, 3.055, -5.22], [-4.176, 5.803, -3.132], [-2.088, 7.381, -3.132], [-4.176, 11.708, -3.132], [-6.264, 7.381, -3.132], [0.0, 5.803, -3.132], [2.088, 7.381, -3.132], [-4.176, 4.429, -1.044], [-2.088, 8.96, -1.044], [-4.176, 10.334, -1.044], [2.088, 3.055, -1.044], [0.0, 4.429, -1.044], [-2.088, 3.055, -1.044], [-4.176, 5.803, 1.044], [-2.088, 7.381, 1.044], [-4.176, 11.708, 1.044], [-6.264, 7.381, 1.044], [0.0, 5.803, 1.044], [2.088, 7.381, 1.044], [-4.176, 4.429, 3.132], [-2.088, 8.96, 3.132], [-4.176, 10.334, 3.132], [2.088, 3.055, 3.132], [0.0, 4.429, 3.132], [-2.088, 3.055, 3.132], [-4.176, 5.803, 5.22], [-2.088, 7.381, 5.22], [-4.176, 11.708, 5.22], [-6.264, 7.381, 5.22], [0.0, 5.803, 5.22], [2.088, 7.381, 5.22], [-0.009, 4.357, 7.216], [-4.176, 10.349, 7.256], [-4.174, 4.423, 7.338], [-2.085, 8.977, 7.306], [-6.245, 8.958, 7.338], [-2.114, 2.956, 7.417], [0.153, 5.899, 9.101], [4.036, 6.039, 9.134], [-2.079, 7.277, 9.307], [-4.206, 5.73, 9.503], [-6.242, 7.375, 9.487], [2.026, 7.593, 9.716], [-4.055, 10.309, 11.264], [-0.062, 4.318, 11.275], [-1.801, 8.731, 11.435], [-4.062, 4.359, 11.628], [-6.252, 8.828, 11.719], [-1.937, 4.525, 13.225], [-0.063, 0.526, 13.372], [-2.108, 7.263, 13.571], [1.334, 7.017, 13.772], [-4.881, 4.854, 14.264], [-6.147, 8.769, 14.363], [-2.752, 3.372, 15.208], [2.869, 5.274, 15.32], [-4.172, 7.202, 15.271], [-2.287, 5.674, 16.536], [-3.633, 9.62, 16.438], [-0.93, 1.84, 16.489], [0.017, 8.701, 17.481], [-5.57, 6.793, 17.529], [1.387, 4.827, 17.547], [-5.046, 9.2, 18.687], [1.904, 7.192, 18.704], [-3.71, 5.196, 18.685], [-3.176, 7.617, 19.74], [-4.512, 11.57, 19.821], [-1.79, 3.688, 19.76], [-5.011, 4.748, 20.949], [-6.226, 8.818, 21.044], [0.731, 6.685, 21.049]]}, "structure_relaxed_in_r2scan": {"lattice_angstrom": [[4.176, 5.905, 0.0], [-8.351, 5.905, 0.0], [-0.202, -2.443, 36.387]], "species": ["Ir", "Ir", "Ir", "Te", "Te", "Te", "Te", "Ga", "Te", "Ga", "Ga", "Sb", "As", "Ga", "As", "Ga", "As", "Ga", "Ga", "Ga", "Ga", "Sb", "Sb", "Sb", "As", "Ga", "As", "Ga", "As", "Ga", "Ga", "Sb", "Ga", "Sb", "Ga", "Sb", "As", "Ga", "As", "Ga", "As", "Ga", "Ga", "Sb", "Ga", "Sb", "Ga", "Sb", "As", "Ga", "As", "Ga", "As", "Ga", "Ga", "Sb", "Ga", "Sb", "Ga", "Sb", "As", "As", "As", "Ga", "Ga", "Ga", "Ga", "Ga", "Sb", "Ga", "Sb", "Sb", "Te", "Te", "Ga", "As", "Ga", "Ga", "Sb", "Te", "Te", "Te", "Te", "Ir", "Ir", "Ir", "Te", "Te", "Te", "Te", "Te", "Te", "Ir", "Ir", "Ir", "Te", "Te", "Te", "Te", "Te", "Te"], "cartesian_positions_angstrom": [[-4.218, 9.603, -14.411], [-2.858, 5.669, -14.441], [-1.298, 1.776, -14.237], [-2.105, 8.162, -13.685], [-0.683, 4.384, -13.548], [-7.567, 6.081, -13.398], [-5.916, 9.035, -12.167], [-4.088, 5.385, -12.249], [1.804, 7.34, -11.718], [-4.765, 11.274, -11.324], [-0.372, 5.744, -11.256], [-2.502, 7.308, -11.087], [-4.179, 4.517, -9.56], [-2.178, 3.043, -9.462], [-0.011, 4.322, -9.31], [-6.156, 8.981, -9.469], [-4.142, 10.403, -9.132], [-2.029, 9.094, -9.276], [-4.162, 5.751, -7.361], [-0.032, 5.77, -7.284], [-4.176, 11.817, -7.174], [-6.223, 7.381, -7.364], [2.035, 7.386, -7.345], [-2.095, 7.378, -7.292], [-4.176, 4.429, -5.22], [-2.088, 8.96, -5.22], [-4.176, 10.334, -5.22], [2.088, 3.055, -5.22], [0.0, 4.429, -5.22], [-2.088, 3.055, -5.22], [-4.176, 5.803, -3.132], [-2.088, 7.381, -3.132], [-4.176, 11.708, -3.132], [-6.264, 7.381, -3.132], [0.0, 5.803, -3.132], [2.088, 7.381, -3.132], [-4.176, 4.429, -1.044], [-2.088, 8.96, -1.044], [-4.176, 10.334, -1.044], [2.088, 3.055, -1.044], [0.0, 4.429, -1.044], [-2.088, 3.055, -1.044], [-4.176, 5.803, 1.044], [-2.088, 7.381, 1.044], [-4.176, 11.708, 1.044], [-6.264, 7.381, 1.044], [0.0, 5.803, 1.044], [2.088, 7.381, 1.044], [-4.176, 4.429, 3.132], [-2.088, 8.96, 3.132], [-4.176, 10.334, 3.132], [2.088, 3.055, 3.132], [0.0, 4.429, 3.132], [-2.088, 3.055, 3.132], [-4.176, 5.803, 5.22], [-2.088, 7.381, 5.22], [-4.176, 11.708, 5.22], [-6.264, 7.381, 5.22], [0.0, 5.803, 5.22], [2.088, 7.381, 5.22], [0.0, 4.365, 7.22], [-4.166, 10.357, 7.257], [-4.158, 4.417, 7.324], [-2.079, 8.982, 7.299], [-6.236, 8.966, 7.339], [-2.098, 2.955, 7.419], [0.175, 5.933, 9.082], [4.057, 6.061, 9.123], [-2.068, 7.279, 9.288], [-4.19, 5.715, 9.484], [-6.216, 7.378, 9.479], [2.051, 7.617, 9.735], [-4.032, 10.31, 11.258], [-0.009, 4.367, 11.284], [-1.764, 8.733, 11.409], [-4.034, 4.363, 11.619], [-6.221, 8.827, 11.714], [-1.912, 4.438, 13.188], [-0.123, 0.453, 13.406], [-2.154, 7.227, 13.502], [1.244, 6.937, 13.928], [-4.858, 4.815, 14.302], [-6.149, 8.685, 14.36], [-2.774, 3.36, 15.228], [2.847, 5.201, 15.385], [-4.141, 7.189, 15.284], [-2.283, 5.67, 16.509], [-3.601, 9.596, 16.417], [-0.91, 1.804, 16.468], [0.03, 8.702, 17.491], [-5.554, 6.772, 17.513], [1.313, 4.818, 17.567], [-5.096, 9.207, 18.612], [1.907, 7.192, 18.676], [-3.671, 5.21, 18.673], [-3.215, 7.637, 19.727], [-4.529, 11.561, 19.785], [-1.752, 3.702, 19.704], [-5.035, 4.741, 20.903], [-6.299, 8.793, 20.998], [0.683, 6.682, 20.987]]}}], "notes_on_the_results": {"notes": ["at electron barriers under 0.19 eV the Fermi level is inside r²SCAN's own conduction band, whose electrons may hold the barrier up", "at hole barriers under −0.03 eV the Fermi level is inside r²SCAN's own valence band, whose holes may hold the barrier up", "in 1 of its 2 cells the two crystals have mixed, so the interface isn't abrupt: the barrier there is that of the mixed layer found, and not of the contact's own crystal and face, and the interface energy includes the heat of that reaction, as far as this thin cell and short search let it go", "the search could add or remove atoms at the chemical potentials given, as if from a reservoir, and the interface energy includes what that gained; had the two crystals been their only source, with pure elements left over or the alloy's proportions shifted, the same cells would give 0.34 J/m², or less if those elements reacted in turn"]}, "run_times": ["structure search with the learned potential PET-MAD, 2 runs (72 to 101 atoms): 264 to 500 s each on 16 vCPUs (AMD EPYC, Intel Xeon).", "r²SCAN relaxation in our DFT code, 2 runs (72 to 101 atoms): 187 to 285 s each on 16 vCPUs (Intel Xeon).", "r²SCAN single point in our DFT code (72 atoms): 501 s on 16 vCPUs (Intel Xeon).", "r²SCAN single point in our DFT code (101 atoms): 294 s on 16 vCPUs (Intel Xeon)."]}